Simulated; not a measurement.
{"formula": "GaSiTe3", "space_group": "P-31m", "property": "Seebeck coefficient against doping and temperature", "of": {"carriers": "holes"}, "method": {"name": "Boltzmann equation at a constant relaxation time, on HSE06's bands with spin–orbit coupling, as our own script fitted them to its levels and r²SCAN's", "program": "The DFT code and BoltzTraP2 26.3.1", "known_error": "In our tests on 16 doped crystals with gaps under 1 eV in r²SCAN, it missed 66 measured coefficients by 20 μV/K in the median, and nine in ten by under 70."}, "notes": ["BoltzTraP2 interpolated the bands from 230 k-points that symmetry leaves distinct, and misses further points near the edges by about 2 meV.", "Each mass is that of one parabolic band with as many holes and the same conductivity or Seebeck coefficient. Those are of the holes alone, and count the undoped crystal's own among them.", "The values without an axis are for grains of all orientations side by side.", "While one sign of carrier conducts, the coefficient depends on how the relaxation time changes with energy, and not on its length. The second set of values has scattering in proportion to the density of states, which in doped crystals missed measurements by more, nearly always falling short, and sometimes had the wrong sign.", "Doping only moves the Fermi level in the static crystal's bands, which is crude at 10²¹ per cm³. Phonon drag and polarons are left out, and whether the crystal can be so doped or so heated isn't calculated.", "The remaining notes are on the crystal's structure and ground state.", "The ground state's two gaps alone don't show whether spin–orbit coupling has inverted the bands.", "With spin–orbit coupling a gap in r²SCAN+rVV10 is usually too narrow, unless the bands are inverted, so it needn't be nearer the real one than the gap without."], "caution": "Some of these results are doubtful; see the notes after them.", "values": {"net_doping_per_cm3": [1e+18, 1e+19, 1e+20, 1e+21], "seebeck_coefficient_microvolt_per_K": {"300 K": [372, 188, 82, 65], "600 K": [238, 320, 182, 103], "900 K": [-67, 152, 256, 134]}, "seebeck_coefficient_with_scattering_by_density_of_states_microvolt_per_K": {"300 K": [305, 125, -2, -10], "600 K": [281, 213, 49, -22], "900 K": [12, 137, 110, -3]}, "seebeck_coefficient_by_axis_microvolt_per_K": {"a": {"300 K": [372, 189, 80, 55], "600 K": [293, 315, 170, 88], "900 K": [-18, 184, 240, 116]}, "c": {"300 K": [365, 183, 138, 110], "600 K": [-162, 404, 315, 166], "900 K": [-234, -7, 364, 198]}}, "conductivity_over_relaxation_time_1e18_per_ohm_m_s": {"300 K": [0.1, 0.96, 7.0, 35], "600 K": [0.13, 0.7, 5.5, 31], "900 K": [0.78, 0.85, 4.1, 27]}, "conductivity_over_relaxation_time_by_axis_1e18_per_ohm_m_s": {"a": {"300 K": [0.14, 1.4, 10, 42], "600 K": [0.17, 0.98, 7.6, 37], "900 K": [0.9, 1.1, 5.4, 32]}, "c": {"300 K": [0.014, 0.13, 0.88, 19], "600 K": [0.045, 0.13, 1.3, 18], "900 K": [0.53, 0.43, 1.6, 18]}}, "undoped_seebeck_coefficient_microvolt_per_K": {"300 K": 79, "600 K": -37, "900 K": -94}, "undoped_seebeck_coefficient_with_scattering_by_density_of_states_microvolt_per_K": {"300 K": 471, "600 K": 147, "900 K": -8}, "undoped_seebeck_coefficient_by_axis_microvolt_per_K": {"a": {"300 K": 247, "600 K": 55, "900 K": -45}, "c": {"300 K": -687, "600 K": -403, "900 K": -252}}, "undoped_conductivity_over_relaxation_time_1e18_per_ohm_m_s": {"300 K": 0.00068, "600 K": 0.1, "900 K": 0.79}, "undoped_conductivity_over_relaxation_time_by_axis_1e18_per_ohm_m_s": {"a": {"300 K": 0.00084, "600 K": 0.13, "900 K": 0.9}, "c": {"300 K": 0.00037, "600 K": 0.063, "900 K": 0.55}}, "undoped_carriers_of_each_sign_per_cm3": {"300 K": 3800000000000000.0, "600 K": 7.1e+17, "900 K": 6.7e+18}, "fermi_level_below_the_valence_band_top_eV": {"300 K": [-0.05, 0.03, 0.15, 0.31], "600 K": [-0.15, -0.04, 0.1, 0.29], "900 K": [-0.19, -0.14, 0.03, 0.25]}, "conductivity_mass_in_electron_masses": {"300 K": [0.28, 0.29, 0.4, 0.81], "600 K": [0.4, 0.41, 0.51, 0.91], "900 K": [0.61, 0.62, 0.69, 1.0]}, "seebeck_mass_in_electron_masses": {"300 K": [0.39, 0.4, 0.62, 2.2], "600 K": [0.6, 0.63, 0.88, 1.9], "900 K": [1.0, 1.0, 1.2, 1.7]}, "highest_power_factor_over_relaxation_time_1e10_W_per_m_K2_s": {"300 K": 15, "600 K": 33, "900 K": 49}, "doping_at_that_power_factor_per_cm3": {"300 K": 1e+21, "600 K": 9e+20, "900 K": 9e+20}, "seebeck_coefficient_at_that_power_factor_microvolt_per_K": {"300 K": 65, "600 K": 110, "900 K": 140}, "with_a_coefficient_of_at_least_100_microvolt_per_K": {"highest_power_factor_over_relaxation_time_1e10_W_per_m_K2_s": {"300 K": 4.0}, "doping_at_that_power_factor_per_cm3": {"300 K": 5e+19}, "seebeck_coefficient_at_that_power_factor_microvolt_per_K": {"300 K": 101}}, "gap_of_these_bands_eV": 0.42}, "structure": {"cell": {"a": 6.887, "c": 7.111}, "sites": [["Ga", "2c", "1/3", "2/3", 0], ["Si", "2e", 0, 0, 0.1615], ["Te", "6k", 0.3515, 0, 0.2524]], "relaxed_in": "r²SCAN+rVV10", "starting_structure": "a calculated one from the Alexandria database"}, "ground_state": {"method": "r²SCAN+rVV10", "program": "dft", "energy_above_hull_meV_per_atom": 51, "magnetic_order": "none"}, "notes_on_the_results": {"notes": ["The bands are r²SCAN's, corrected by a fit to HSE06's own levels at 37 k-points. Near the edges the fit misses a point that is left out of it by about 3 meV, on average.", "The bands have a gap of 0.42 eV, against a gap of 0.17 eV in r²SCAN with spin–orbit coupling.", "Within 0.3 eV of their top, the valence bands have maxima at A (one valley), at a point near k = (0.33, 0.33, 0.05) (2 valleys, 0.19 eV lower) and at a point near k = (0.33, 0.33, 0.1) (2 valleys, 0.28 eV lower). Here k is in the reciprocal axes of the conventional cell. Valleys with a barrier of under 15 meV between them count as one.", "The undoped crystal's own electrons and holes change the coefficient by 10 μV/K or more up to 10¹⁸ per cm³ at 600 K and up to 10¹⁹ at 900 K, and the second set's often at heavier doping and lower temperature too. Those values, of which some even have their sign reversed, hang on the gap, and on giving electrons and holes the same relaxation time.", "The undoped values hang on the gap, and the coefficient above all on the assumption that electrons and holes have the same relaxation time. At 600 K the two sets disagree even in its sign, so the bands alone don't settle it. At 300 K they hold only for a perfect crystal, since a real one's defects can outnumber so few carriers.", "The highest power factor is sought among the dopings of 10¹⁷ to 10²¹ per cm³ that give the coefficient the carriers' own sign, and leave the Fermi level within 0.5 eV of the gap. At 300 K it is still rising at one of those limits. At 300 K its coefficient is under 100 μV/K in size, so the carriers' own conduction of heat would leave a poor thermoelectric.", "The remaining notes are on the crystal's structure and ground state.", "In r²SCAN+rVV10, a gap as narrow as this crystal's is often half the real one, or less."]}, "run_times": {"this_property": ["r²SCAN single point, 2 runs (10 atoms): 8 s (4×4×4 k-mesh) and 12 s (150 k-points) on 4 vCPUs (AMD EPYC).", "r²SCAN single point with band energies, 4 runs (10 atoms, 96 k-points): from 10 s (bands at 21 k-points) to 18 s (bands at 63 k-points) on 4 vCPUs (AMD EPYC), summing to 63 s.", "r²SCAN+SOC single point with band energies, 7 runs (10 atoms, 81 k-points): from 12 s (bands at 7 k-points) to 41 s (bands at 113 k-points) on 16 vCPUs, summing to 2.6 min.", "Gaussian-process model of a hybrid's correction to the bands, 3 runs: 1 to 2 s each on 4 vCPUs (AMD EPYC), summing to 4 s.", "HSE06+SOC single point with band energies, 3 runs (10 atoms, 3×3×3 k-mesh, light settings): from 57 s (bands at 9 k-points) to 58 s (bands at 12 k-points) on 32 vCPUs (AMD EPYC), summing to 2.9 min.", "BoltzTraP2, band interpolation and Boltzmann transport (10 atoms, 6 bands, 230 irreducible k-points): 6 s on 4 vCPUs (AMD EPYC).", "BoltzTraP2, band interpolation and search for valleys (10 atoms, 6 bands, 230 irreducible k-points): 5 s on 4 vCPUs (AMD EPYC).", "Together these used 2.3 vCPU-hours."]}}